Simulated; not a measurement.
{"material": "Ru(0001) on MoN(0001) (δ-MoN structure)", "family": "metal films on conducting carbides and nitrides", "design": {"metal": "Ru(0001)", "substrate": "MoN(0001)"}, "interface": "Ru(0001) on MoN(0001) (δ-MoN structure)", "metal_structure": "hcp", "model": "A clean film on a clean face, at 0 K. It is strained to a common cell with at least six of its atoms to a layer, and never to a smaller one or a multiple of that, even where the two lattices match, so it usually meets the face at many different sites. The work of adhesion is the work to part them, or twice the metal's surface energy if that is less. The contact angle follows from it by the Young–Dupré equation.", "method": "r²SCAN+rVV10 with PAW at 450 eV, in the DFT code. The learned potential PET-MAD searched for the face's reconstruction and the film's placing, and DFT relaxed the lowest that it found, with the ceramic's lower half held and the film's outer layers rigid. There is no dipole correction. Each material's crystal and surface energy, and an insulator's band edges, were calculated once beforehand, and aren't among this design's timed runs.", "check_against_measurements": {"summary": "The work of adhesion was compared with published wetting, mostly read at second hand (Samsonov 1980, Xiao 1996, Nicholas 1998, Frage 2002, and others). Nearly all is of liquid drops, whose works were divided by 0.78, the median ratio of the liquids' measured tensions to the calculated surface energies. Only six pairs on these crystals were scored, too few for a verdict. Changes between Ag, Cu, Co and Ni on TiN were 0.89 J/m² off, against 1.68 for predicting none. The one change of substrate was 2.7 J/m² off, against a single doubtful angle for Co on ZrN, so the least change is supported only for a change of metal. On TiN and TiC, Ag, Cu, Co and Sn came out 0.5 to 1.2 J/m² too high. Pairs that reacted in the laboratory or were disputed were left out, though some are allowed here, such as Co on TiC. The angle was not scored, and the height is unchecked. Those six are all on the rock salt structure. Two that were found later, Cu on Mo₂C and Ag on Ti₂SnC, were missed by 0.1 and 0.2 J/m². The second was calculated to wet fully, so its value is just twice silver's surface energy. The other structures are unchecked, as are films of Sb, Bi and compounds.", "properties": {"work of adhesion": {"bar": "missed, with an error in a change of 1.30 J/m² where at most 0.45 was allowed, on 4 independent changes where 8 were needed", "least_change_taken_as_resolved": "1.5 J/m²"}}}, "work_of_adhesion_J_per_m2": 3.97, "work_to_part_J_per_m2": 3.97, "work_to_part_before_sides_relax_J_per_m2": 4.55, "work_to_part_by_PET_MAD_J_per_m2": 3.14, "given_back_as_sides_relax_J_per_m2": {"film": 0.23, "ceramic": 0.35}, "contact_angle_degrees": 77, "metal_surface_energy_J_per_m2": 3.24, "ceramic_surface_energy_mean_of_both_faces_J_per_m2": 2.77, "first_layer_above_highest_ceramic_atom_angstrom": 1.27, "first_layer_to_nearest_ceramic_atom": {"Ru–N": {"least_angstrom": 1.88, "mean_angstrom": 2.24, "film_atoms": 13, "film_atoms_near_the_least": 9, "near_means_within_angstrom": 0.35}, "Ru–Mo": {"least_angstrom": 2.71, "mean_angstrom": 2.89, "film_atoms": 13, "film_atoms_near_the_least": 11, "near_means_within_angstrom": 0.35}}, "in_the_top_angstrom_of_a_cell_of_the_bare_face": "2 N", "area_angstrom2": 85.1, "film_principal_strains": [0.02, 0.02], "angle_as_laid_between_film_shortest_in_plane_bond_and_face_shortest_repeat_degrees": 16.1, "k_mesh": [3, 3, 1], "crystals": ["MoN is indexed in P63mc, with a = 5.723 Å, c = 5.630 Å, as DFT relaxed it. It started from the Crystallography Open Database's entry 1532798, which PET-MAD relaxed first."], "structure_relaxed_by_PET_MAD": {"cell_angstrom": [[-8.585, 4.957, 0.0], [-0.0, -9.913, 0.0], [0.0, 0.0, 29.6]], "elements": ["N", "N", "N", "N", "N", "N", "N", "N", "N", "Mo", "Mo", "Mo", "Mo", "Mo", "Mo", "Mo", "Mo", "Mo", "Mo", "Mo", "Mo", "N", "N", "N", "N", "N", "N", "N", "N", "N", "N", "N", "N", "Mo", "Mo", "Mo", "Mo", "Mo", "Mo", "Mo", "Mo", "Mo", "Mo", "Mo", "Mo", "N", "N", "N", "N", "N", "N", "N", "N", "N", "N", "N", "N", "Mo", "Mo", "Mo", "Mo", "Mo", "Mo", "Mo", "Mo", "Mo", "Mo", "Mo", "Mo", "N", "N", "N", "N", "N", "N", "N", "N", "N", "N", "N", "N", "Mo", "Mo", "Mo", "Mo", "Mo", "Mo", "Mo", "Mo", "Mo", "Mo", "Mo", "Mo", "N", "N", "N", "Ru", "Ru", "Ru", "Ru", "Ru", "Ru", "Ru", "Ru", "Ru", "Ru", "Ru", "Ru", "Ru", "Ru", "Ru", "Ru", "Ru", "Ru", "Ru", "Ru", "Ru", "Ru", "Ru", "Ru", "Ru", "Ru", "Ru", "Ru", "Ru", "Ru", "Ru", "Ru", "Ru", "Ru", "Ru", "Ru", "Ru", "Ru", "Ru", "Ru", "Ru", "Ru", "Ru", "Ru", "Ru", "Ru", "Ru", "Ru", "Ru", "Ru", "Ru", "Ru"], "positions_angstrom": [[-5.732, -1.66, 5.509], [-0.009, -1.66, 5.509], [-2.871, -6.616, 5.509], [-1.429, -4.122, 5.507], [-4.291, 0.835, 5.507], [-7.153, -4.122, 5.507], [-1.439, -9.08, 5.5], [-4.301, -4.124, 5.5], [-7.163, 0.833, 5.5], [-2.863, -4.957, 6.669], [-5.725, -0.0, 6.669], [-0.001, -0.0, 6.669], [-7.198, 2.454, 6.607], [-1.475, -7.459, 6.607], [-4.337, -2.502, 6.607], [-1.388, -2.505, 6.612], [-4.25, 2.451, 6.612], [-7.111, -2.505, 6.612], [-0.003, -4.912, 6.61], [-2.865, 0.045, 6.61], [-5.726, -4.912, 6.61], [-2.858, -1.658, 7.914], [-5.72, 3.298, 7.914], [-8.582, -1.658, 7.914], [-1.422, -4.136, 8.093], [-4.283, 0.82, 8.093], [-7.145, -4.136, 8.093], [-7.176, 0.84, 8.061], [-1.452, -9.073, 8.061], [-4.314, -4.116, 8.061], [-8.584, 3.303, 8.106], [-2.861, -6.61, 8.106], [-5.722, -1.653, 8.106], [-2.931, -4.899, 9.484], [-5.793, 0.058, 9.484], [-0.07, -9.855, 9.484], [-1.541, -2.44, 9.449], [-4.403, 2.517, 9.449], [-7.264, -2.44, 9.449], [-2.814, -0.127, 9.457], [-5.675, -5.083, 9.457], [-8.537, -0.127, 9.457], [-4.172, -2.451, 9.453], [-7.034, 2.506, 9.453], [-1.311, -7.408, 9.453], [-0.0, -3.304, 10.747], [-2.862, 1.652, 10.747], [-5.723, -3.304, 10.747], [-4.293, -0.826, 10.925], [-7.155, 4.131, 10.925], [-1.432, -5.782, 10.925], [-2.862, -3.305, 10.925], [-5.723, 1.651, 10.925], [-0.0, -8.262, 10.925], [-1.43, -0.826, 10.925], [-4.292, -5.782, 10.925], [-7.154, -0.826, 10.925], [-2.821, -5.04, 12.318], [-5.684, -0.069, 12.287], [-8.549, -5.03, 12.319], [-7.266, 2.468, 12.272], [-1.531, -7.46, 12.308], [-4.399, -2.494, 12.282], [-1.34, -2.492, 12.301], [-4.184, 2.459, 12.294], [-7.055, -2.491, 12.325], [-0.063, -4.831, 12.272], [-2.897, 0.127, 12.273], [-5.769, -4.827, 12.263], [-2.9, -1.643, 13.668], [-5.711, -6.624, 13.65], [-0.015, -6.634, 13.711], [-1.48, -4.125, 13.745], [-4.296, 0.834, 13.728], [-7.17, -4.116, 13.765], [-7.155, 0.827, 13.634], [-1.42, -9.1, 13.727], [-4.276, -4.141, 13.703], [-0.052, -1.734, 16.058], [-2.886, -6.643, 16.212], [-5.712, -1.595, 16.176], [-2.87, -4.91, 15.123], [-5.744, -0.018, 14.967], [0.002, -9.915, 15.077], [-1.538, -2.482, 15.078], [-4.325, -7.459, 15.095], [-7.255, -2.522, 15.18], [-2.907, -0.036, 15.108], [-5.738, -5.008, 15.054], [-8.66, -0.032, 15.078], [-4.313, -2.482, 15.036], [-7.117, 2.473, 15.014], [-1.405, -7.441, 15.102], [-7.206, 0.78, 16.094], [-1.527, -9.256, 16.438], [-4.444, -4.162, 16.34], [-2.808, -8.113, 17.643], [-3.379, -5.453, 17.813], [-5.411, -7.328, 17.673], [-2.108, -0.942, 17.699], [-3.952, -2.796, 17.821], [-6.064, -4.667, 17.73], [-7.94, 3.354, 17.842], [-4.684, -0.143, 17.634], [-6.659, -2.038, 17.882], [-8.551, -3.863, 17.7], [-7.323, 0.65, 17.974], [-0.642, -6.226, 17.688], [-1.418, -3.639, 17.622], [-2.237, -6.62, 19.814], [-2.884, -3.918, 19.848], [-4.952, -5.846, 19.816], [-1.603, -9.266, 19.807], [-3.57, -1.215, 19.828], [-5.552, -3.18, 19.868], [-7.557, -5.026, 19.84], [-4.267, 1.401, 19.755], [-6.177, -0.499, 19.896], [-8.252, -2.398, 19.865], [-6.861, 2.2, 19.896], [-8.928, 0.244, 19.866], [-0.963, -2.056, 19.818], [-2.706, -8.12, 21.972], [-3.367, -5.451, 21.972], [-5.348, -7.358, 21.972], [-2.046, -0.876, 21.972], [-4.027, -2.782, 21.972], [-6.008, -4.689, 21.972], [-7.99, 3.318, 21.972], [-4.688, -0.113, 21.972], [-6.669, -2.02, 21.972], [-8.65, -3.926, 21.972], [-7.329, 0.649, 21.972], [-0.725, -6.214, 21.972], [-1.386, -3.545, 21.972], [-2.266, -6.595, 24.1], [-2.927, -3.926, 24.1], [-4.908, -5.833, 24.1], [-1.606, -9.264, 24.1], [-3.587, -1.257, 24.1], [-5.568, -3.164, 24.1], [-7.549, -5.07, 24.1], [-4.247, 1.412, 24.1], [-6.229, -0.495, 24.1], [-8.21, -2.401, 24.1], [-6.889, 2.174, 24.1], [-8.87, 0.268, 24.1], [-0.945, -2.02, 24.1]]}, "structure_relaxed_by_DFT": {"cell_angstrom": [[-8.585, 4.957, 0.0], [-0.0, -9.913, 0.0], [0.0, 0.0, 29.6]], "elements": ["N", "N", "N", "N", "N", "N", "N", "N", "N", "Mo", "Mo", "Mo", "Mo", "Mo", "Mo", "Mo", "Mo", "Mo", "Mo", "Mo", "Mo", "N", "N", "N", "N", "N", "N", "N", "N", "N", "N", "N", "N", "Mo", "Mo", "Mo", "Mo", "Mo", "Mo", "Mo", "Mo", "Mo", "Mo", "Mo", "Mo", "N", "N", "N", "N", "N", "N", "N", "N", "N", "N", "N", "N", "Mo", "Mo", "Mo", "Mo", "Mo", "Mo", "Mo", "Mo", "Mo", "Mo", "Mo", "Mo", "N", "N", "N", "N", "N", "N", "N", "N", "N", "N", "N", "N", "Mo", "Mo", "Mo", "Mo", "Mo", "Mo", "Mo", "Mo", "Mo", "Mo", "Mo", "Mo", "N", "N", "N", "Ru", "Ru", "Ru", "Ru", "Ru", "Ru", "Ru", "Ru", "Ru", "Ru", "Ru", "Ru", "Ru", "Ru", "Ru", "Ru", "Ru", "Ru", "Ru", "Ru", "Ru", "Ru", "Ru", "Ru", "Ru", "Ru", "Ru", "Ru", "Ru", "Ru", "Ru", "Ru", "Ru", "Ru", "Ru", "Ru", "Ru", "Ru", "Ru", "Ru", "Ru", "Ru", "Ru", "Ru", "Ru", "Ru", "Ru", "Ru", "Ru", "Ru", "Ru", "Ru"], "positions_angstrom": [[-5.732, -1.66, 5.509], [-0.009, -1.66, 5.509], [-2.871, -6.616, 5.509], [-1.429, -4.122, 5.507], [-4.291, 0.835, 5.507], [-7.153, -4.122, 5.507], [-1.439, -9.08, 5.5], [-4.301, -4.124, 5.5], [-7.163, 0.833, 5.5], [-2.863, -4.957, 6.669], [-5.725, -0.0, 6.669], [-0.001, -0.0, 6.669], [-7.198, 2.454, 6.607], [-1.475, -7.459, 6.607], [-4.337, -2.502, 6.607], [-1.388, -2.505, 6.612], [-4.25, 2.451, 6.612], [-7.111, -2.505, 6.612], [-0.003, -4.912, 6.61], [-2.865, 0.045, 6.61], [-5.726, -4.912, 6.61], [-2.858, -1.658, 7.914], [-5.72, 3.298, 7.914], [-8.582, -1.658, 7.914], [-1.422, -4.136, 8.093], [-4.283, 0.82, 8.093], [-7.145, -4.136, 8.093], [-7.176, 0.84, 8.061], [-1.452, -9.073, 8.061], [-4.314, -4.116, 8.061], [-8.584, 3.303, 8.106], [-2.861, -6.61, 8.106], [-5.722, -1.653, 8.106], [-2.931, -4.899, 9.484], [-5.793, 0.058, 9.484], [-0.07, -9.855, 9.484], [-1.541, -2.44, 9.449], [-4.403, 2.517, 9.449], [-7.264, -2.44, 9.449], [-2.814, -0.127, 9.457], [-5.675, -5.083, 9.457], [-8.537, -0.127, 9.457], [-4.172, -2.451, 9.453], [-7.034, 2.506, 9.453], [-1.311, -7.408, 9.453], [0.0, -3.304, 10.747], [-2.862, 1.652, 10.747], [-5.723, -3.304, 10.747], [-4.293, -0.826, 10.925], [-7.155, 4.131, 10.925], [-1.432, -5.782, 10.925], [-2.862, -3.305, 10.925], [-5.723, 1.651, 10.925], [0.0, -8.262, 10.925], [-1.43, -0.826, 10.925], [-4.292, -5.782, 10.925], [-7.154, -0.826, 10.925], [-2.833, -4.976, 12.279], [-5.696, -0.016, 12.245], [-8.553, -4.974, 12.279], [-7.23, 2.415, 12.246], [-1.5, -7.506, 12.292], [-4.358, -2.552, 12.259], [-1.392, -2.527, 12.272], [-4.241, 2.425, 12.259], [-7.109, -2.533, 12.285], [-0.032, -4.835, 12.281], [-2.872, 0.131, 12.292], [-5.739, -4.834, 12.281], [-2.89, -1.633, 13.678], [-5.699, -6.616, 13.663], [-0.015, -6.616, 13.739], [-1.473, -4.116, 13.778], [-4.283, 0.846, 13.747], [-7.144, -4.11, 13.791], [-7.159, 0.826, 13.652], [-1.422, -9.082, 13.753], [-4.286, -4.132, 13.73], [-0.019, -1.684, 16.03], [-2.87, -6.611, 16.206], [-5.69, -1.585, 16.163], [-2.874, -4.903, 15.112], [-5.727, -0.013, 14.965], [0.014, -9.877, 15.071], [-1.491, -2.441, 15.057], [-4.293, -7.427, 15.08], [-7.206, -2.481, 15.135], [-2.871, -0.012, 15.11], [-5.712, -5.003, 15.073], [-8.625, 0.003, 15.083], [-4.297, -2.475, 15.037], [-7.129, 2.479, 14.993], [-1.412, -7.426, 15.106], [-7.162, 0.806, 16.082], [-1.524, -9.244, 16.475], [-4.427, -4.122, 16.335], [-2.792, -8.091, 17.659], [-3.388, -5.419, 17.8], [-5.409, -7.302, 17.651], [-2.118, -0.934, 17.683], [-3.992, -2.8, 17.829], [-6.058, -4.647, 17.738], [-7.957, 3.357, 17.829], [-4.722, -0.111, 17.687], [-6.673, -2.005, 17.86], [-8.54, -3.829, 17.675], [-7.319, 0.68, 17.952], [-0.657, -6.193, 17.702], [-1.437, -3.594, 17.606], [-2.263, -6.593, 19.823], [-2.906, -3.896, 19.854], [-4.948, -5.821, 19.819], [-1.62, -9.249, 19.815], [-3.576, -1.209, 19.824], [-5.576, -3.156, 19.878], [-7.565, -5.01, 19.827], [-4.262, 1.433, 19.767], [-6.206, -0.485, 19.889], [-8.253, -2.38, 19.849], [-6.87, 2.206, 19.89], [-8.933, 0.28, 19.849], [-0.979, -2.023, 19.813], [-2.719, -8.098, 21.925], [-3.379, -5.429, 21.925], [-5.36, -7.336, 21.925], [-2.058, -0.854, 21.925], [-4.039, -2.76, 21.925], [-6.02, -4.667, 21.925], [-8.002, 3.34, 21.925], [-4.7, -0.091, 21.925], [-6.681, -1.998, 21.925], [-8.662, -3.904, 21.925], [-7.341, 0.671, 21.925], [-0.737, -6.192, 21.925], [-1.398, -3.523, 21.925], [-2.278, -6.573, 24.053], [-2.939, -3.904, 24.053], [-4.92, -5.811, 24.053], [-1.618, -9.242, 24.053], [-3.599, -1.235, 24.053], [-5.58, -3.142, 24.053], [-7.562, -5.048, 24.053], [-4.26, 1.434, 24.053], [-6.241, -0.473, 24.053], [-8.222, -2.379, 24.053], [-6.901, 2.196, 24.053], [-8.882, 0.29, 24.053], [-0.958, -1.998, 24.053]]}, "notes_on_the_results": {"warnings": ["The ceramic's top, from which the height is taken, is at its highest N, and 0.26 Å above the bare face's. Of the atoms in its outer 1 Å, 3 of 6 N have risen by 0.12 to 0.26 Å and 1 of 6 N has sunk by 0.13 Å. The rest have kept their heights within 0.1 Å."]}, "run_times": ["search of a film's placings with PET-MAD (148 atoms): 114 s on 16 vCPUs (AMD EPYC).", "r²SCAN+rVV10 relaxation of a slab, 5 runs (52 to 148 atoms): 40 to 690 s each on 16 vCPUs (AMD EPYC, Intel Xeon)."]}